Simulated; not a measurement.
{"formula": "CaLaCuGaO5", "space_group": "Cm", "property": "lattice thermal conductivity", "of": {"temperature_K": 300}, "method": {"name": "harmonic phonons by finite displacements in r²SCAN", "program": "Our DFT code for the forces and phonopy 4.13 for the interpolation, with our own scripts for the force constants and sums", "known_error": "In our tests of r²SCAN, 11 of 136 crystals with a measured structure had an imaginary mode, and in 7 crystals whose lowest mode was at 20i to 73i cm⁻¹, VASP's lay within 9 cm⁻¹ of it."}, "notes": ["Wavevectors q are in the reciprocal axes of the conventional cell. After ≡ comes the shortest equivalent one.", "The remaining notes are on the crystal's structure and ground state.", "r²SCAN can choose the wrong magnetic order, or give one to a crystal that really has none."], "caution": "Some of these results are doubtful; see the notes after them.", "structure": {"cell": {"a": 7.627, "b": 16.072, "c": 5.289, "beta": 133.7}, "sites": [["Ca", "4b", 0, 0.1413, 0], ["La", "4b", 0.0449, 0.3537, 0.0379], ["Cu", "4b", 0.0254, 0.2492, 0.5169], ["Ga", "2a", 0.0867, 0, 0.6145], ["Ga", "2a", 0.4596, 0, 0.4814], ["O", "2a", 0.1454, 0, 0.0259], ["O", "2a", 0.4052, 0, 0.7862], ["O", "4b", 0.0979, 0.4003, 0.5488], ["O", "4b", 0.2706, 0.241, 0.0155], ["O", "4b", 0.2765, 0.2416, 0.5179], ["O", "4b", 0.4607, 0.4001, 0.4014]], "relaxed_in": "r²SCAN", "starting_structure": "a calculated one from the Alexandria database"}, "values": {"conductivity_W_per_m_K": null}, "ground_state": {"method": "r²SCAN", "program": "our DFT code", "energy_above_hull_meV_per_atom": 42, "magnetic_order": "antiferromagnetic"}, "notes_on_the_results": {"notes": ["No conductivity was calculated, since the Boltzmann equation needs every phonon to be real.", "There are imaginary modes at 2 of the 6 wavevectors that were calculated. The lowest calculated mode is 77i cm⁻¹ at the zone-boundary point q = (1, 0, 0) ≡ (0, 1, 0). It has 97% of its kinetic energy on O. O moves furthest. So the crystal would distort at 0 K, unless zero-point motion prevents it. Heat can make such a structure stable, which harmonic phonons can't show.", "The remaining notes are on the crystal's structure and ground state.", "Without a U, the gap in r²SCAN of a compound with moments on an open d shell can be several times too narrow."]}, "run_times": {"this_property": ["Our DFT code, r²SCAN single point, 254 runs (spin-polarised): from 40 s (18 atoms, 256 k-points) to 8.0 min (36 atoms, 128 k-points) on 16 vCPUs, summing to 14 h.", "Our DFT code, PBEsol+U single point, 4 runs (18 atoms, spin-polarised): from 29 s (24 k-points, light settings) to 57 s (36 k-points) on 4 vCPUs (Intel Xeon), summing to 2.8 min.", "Our DFT code, PBEsol+U single point (18 atoms, 189 k-points, spin-polarised): 80 s on 16 vCPUs (Intel Xeon).", "Our DFT code, PBEsol+U search for the lowest filling of the orbitals, 2 runs (18 atoms, 12 k-points, spin-polarised, light settings): 36 to 37 s each on 4 vCPUs (Intel Xeon).", "Our DFT code, PBEsol+U relaxation (18 atoms, 36 k-points, spin-polarised, 6 steps): 36 s on 16 vCPUs (Intel Xeon).", "Our DFT code, PBEsol+U single point with band energies, 2 runs (18 atoms, 189 k-points, spin-polarised): 34 s (bands at 81 k-points) and 1.8 min (bands at 156 k-points) on 16 vCPUs.", "Our DFT code, PBEsol+U DFPT permittivity and Born charges with their ground state (18 atoms, 75 k-points, further k-points of its own for the field's response, spin-polarised): 2.2 min on 16 vCPUs (AMD EPYC).", "phonopy, phonon spectrum and thermal properties from given force constants (18 atoms): 6 s on 4 vCPUs (AMD EPYC).", "phonopy, phonon density of states from given force constants (18 atoms): 3 s on 4 vCPUs (AMD EPYC).", "Together these used 224 vCPU-hours."]}}